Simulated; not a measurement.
{"formula": "Ca3C3Br2", "space_group": "Cmcm", "property": "electric field gradients and quadrupole couplings", "method": {"name": "r²SCAN", "program": "dft", "known_error": "In our tests on 74 crystals, 83 quadrupole couplings of various elements lay typically 10% from the measured ones, and within 25% four times in five, though small ones can be far off."}, "notes": ["The gradients are for atoms at rest. Vzz is the tensor's principal value of largest size. A coupling is the size of eQVzz/h, for the isotope's tabulated quadrupole moment Q (Stone, IAEA, INDC(NDS)-0833, 2021). A site's number counts its element's sites in the structure's order.", "The remaining notes are on the crystal's structure and ground state.", "The gap in r²SCAN is typically 20 to 30% too narrow, by our tests."], "caution": "Some of these results are doubtful; see the notes after them.", "values": {"sites": {"Ca1": {"Vzz_1e21_V_per_m2": -1.67, "asymmetry": 0.49, "isotope": "43Ca", "quadrupole_coupling_size_MHz": 1.65, "highest_NQR_line_MHz": 0.345}, "Ca2": {"Vzz_1e21_V_per_m2": -1.57, "asymmetry": 0.8, "isotope": "43Ca", "quadrupole_coupling_size_MHz": 1.54, "highest_NQR_line_MHz": 0.308}, "C1": {"Vzz_1e21_V_per_m2": -4.51, "asymmetry": 0.06}, "C2": {"Vzz_1e21_V_per_m2": -1.58, "asymmetry": 0.06}, "Br1": {"Vzz_1e21_V_per_m2": 11.3, "asymmetry": 0.63, "Vzz_axis": "at 46° to its shortest bond (to Ca)", "isotope": "79Br", "quadrupole_coupling_size_MHz": 84.1, "highest_NQR_line_MHz": 44.7}, "Br2": {"Vzz_1e21_V_per_m2": 8.37, "asymmetry": 0.17, "Vzz_axis": "along b", "isotope": "79Br", "quadrupole_coupling_size_MHz": 62.5, "highest_NQR_line_MHz": 31.4}}}, "structure": {"cell": {"a": 3.912, "b": 13.906, "c": 11.723}, "sites": [["Ca", "4c", 0, 0.1268, 0.25], ["Ca", "8f", 0, 0.3387, 0.0594], ["C", "4c", 0, 0.7424, 0.25], ["C", "8f", 0, 0.2665, 0.637], ["Br", "4a", 0, 0, 0], ["Br", "4c", 0, 0.4698, 0.25]], "relaxed_in": "r²SCAN", "starting_structure": "a calculated one, made by putting other elements into a structure from the Materials Project or the Crystallography Open Database and relaxing it with the learned potential PET-OMat"}, "ground_state": {"method": "r²SCAN", "program": "dft", "energy_above_hull_meV_per_atom": 0, "magnetic_order": "none"}, "notes_on_the_results": {"notes": ["By Löwdin's projections, Br1's p orbital along the axis of Vzz holds 1.78 electrons, and the two across it 1.85 each on average; Br2's p orbital along the axis of Vzz holds 1.79 electrons, and the two across it 1.84 each on average. These counts move charge from anions to cations, so they compare only between sites with like neighbours, and to about 0.03 electron. In our tests an imbalance of under 0.2 electron followed the gradient poorly.", "Where the asymmetry is near 1, Vzz's sign and axis say little."]}, "run_times": {"this_property": ["r²SCAN single point with electric field gradients (16 atoms, 144 k-points): 18 s on 4 vCPUs (Intel Xeon).", "r²SCAN single point (16 atoms, 144 k-points): 48 s on 4 vCPUs (Intel Xeon).", "Together these used 4.4 vCPU-minutes."]}}